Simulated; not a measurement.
{"formula": "Sr4CaMg5", "space_group": "P4/mmm", "property": "relaxed structure and formation energy", "method": {"name": "r²SCAN", "program": "dft", "known_error": "On alloys and other crystals with few anions or none in our tests, it missed measured formation enthalpies by 0.05 eV per atom and volumes by 1.5% on average. Its competing phases and elements may have used any of our builds. Put on one zero, their energies agreed within 0.13 meV per atom in nine of ten, but about one magnetic run in fifty ended in another state."}, "notes": ["A learned potential took the relaxation's first steps, and DFT finished it. No distortion of lower symmetry was looked for, except any that an order of spins or orbitals brings, so the crystal may be unstable against one.", "The hull is built from a list of measured and predicted phases of these elements, in the same method. Most of those were relaxed by a learned potential and then loosely by DFT, which in a few left the potential's cell as it was.", "The states at the Fermi level are averaged over about 0.1 eV.", "A label such as Sr1 counts that element's sites, in the structure's order.", "The formation energy is relative to fcc Sr (ferromagnetic in r²SCAN, unlike the real metal; the moments lower that metal by about 8 meV per Sr atom), fcc Ca and hcp Mg.", "Our list of phases has no other structure of this formula, so none was compared."], "values": {"formation_energy_eV_per_atom": -0.051, "energy_above_hull_meV_per_atom": 38, "cohesive_energy_eV_per_atom": 1.83, "band_gap_eV": 0.0, "states_at_fermi_level_per_eV_per_atom": 0.85, "unenhanced_sommerfeld_coefficient_mJ_per_K2_per_mol_of_atoms": 2.01, "density_g_per_cm3": 2.37, "volume_Å3_per_atom": 35.83, "magnetic_order": "none", "dimensions_of_bonding": 3, "is_polar": false, "nearest_neighbours_Å": {"Ca–Mg": 3.45, "Sr–Mg": 3.62}, "neighbours": {"Sr1": "8 Mg (4 at 3.63 and 4 at 3.66 Å), 1 Ca at 4.02 Å and 5 Sr (4 at 4.14 and 1 at 4.27 Å)", "Sr2": "8 Mg (4 at 3.62 and 4 at 3.63 Å) and 6 Sr (4 at 4.14, 1 at 4.27 and 1 at 4.28 Å)", "Ca": "8 Mg at 3.45 Å and 2 Sr at 4.02 Å", "Mg1": "8 Sr at 3.63 Å", "Mg2": "4 Ca at 3.45 Å, 1 Mg at 3.66 Å and 4 Sr at 3.66 Å", "Mg3": "8 Sr (4 at 3.62 and 4 at 3.63 Å)"}, "lowest_mixture_of_other_formulas": [{"formula": "SrMg2", "space_group": "P6_3/mmc", "share_of_atoms": 0.45, "formation_energy_eV_per_atom": -0.111, "structure_is_from": "the Materials Project"}, {"formula": "CaMg2", "space_group": "P6_3/mmc", "share_of_atoms": 0.3, "formation_energy_eV_per_atom": -0.131, "structure_is_from": "the Materials Project"}, {"formula": "Sr", "share_of_atoms": 0.25}], "energy_above_that_mixture_meV_per_atom": 38}, "structure": {"cell": {"a": 4.143, "c": 20.873}, "sites": [["Sr", "2g", 0, 0, 0.1927], ["Sr", "2g", 0, 0, 0.3974], ["Ca", "1a", 0, 0, 0], ["Mg", "1d", 0.5, 0.5, 0.5], ["Mg", "2h", 0.5, 0.5, 0.0876], ["Mg", "2h", 0.5, 0.5, 0.2954]], "relaxed_in": "r²SCAN", "before_relaxation": {"source": "a calculated one from the Alexandria database", "space_group": "P4/mmm", "cell": {"a": 4.12, "c": 20.875}, "sites": [["Sr", "2g", 0, 0, 0.1923], ["Sr", "2g", 0, 0, 0.3975], ["Ca", "1a", 0, 0, 0], ["Mg", "1d", 0.5, 0.5, 0.5], ["Mg", "2h", 0.5, 0.5, 0.088], ["Mg", "2h", 0.5, 0.5, 0.2945]]}}, "notes_on_the_results": {"notes": ["The relaxed crystal is itself among the listed phases, one from Alexandria.", "No lower state came from starting with parallel or opposed spins."]}, "run_times": {"relaxation_and_ground_state": ["The learned potential PET-MAD, first guess at the structure, which DFT may not use (10 atoms): 16 s on 4 vCPUs (AMD EPYC).", "r²SCAN single point, 9 runs (10 atoms): from 9 s (32 k-points, spin-polarised) to 38 s (98 k-points, spin-polarised, light settings) on 4 vCPUs (AMD EPYC), summing to 3.2 min.", "r²SCAN single point, 2 runs (20 atoms, spin-polarised, light settings): 10 s (49 k-points) and 13 s (50 k-points) on 16 vCPUs.", "r²SCAN relaxation, 2 runs (10 atoms): 11 s (100 k-points, 5 steps) and 14 s (288 k-points, 4 steps) on 16 vCPUs (AMD EPYC).", "r²SCAN single point with band energies (10 atoms, 128 k-points, bands at 77 k-points): 13 s on 16 vCPUs (AMD EPYC).", "Together these used 30 vCPU-minutes."]}}